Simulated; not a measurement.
{"formula": "Mn2(BO3)F", "space_group": "Pnma", "property": "relaxed structure and formation energy", "method": {"name": "r²SCAN+U (U = 1.7 eV on Mn)", "program": "dft", "known_error": "On oxides and halides with a U in our tests, it missed measured formation enthalpies by 0.03 eV per atom and volumes by 1% on average. Its competing phases and elements may have used any of our builds. Put on one zero, their energies agreed within 0.13 meV per atom in nine of ten, but about one magnetic run in fifty ended in another state."}, "notes": ["A learned potential took the relaxation's first steps, and DFT finished it. No distortion of lower symmetry was looked for, except any that an order of spins or orbitals brings, so the crystal may be unstable against one.", "The hull is built from a list of measured and predicted phases of these elements, in the same method. Most of those were relaxed by a learned potential and then loosely by DFT, which in a few left the potential's cell as it was.", "The energies of the metals with a U, and of O₂, F₂ and Cl₂, each have a shift that is fitted to measured formation enthalpies.", "In our tests on fluorides of Cr and Co, the method favoured the metal's higher valence by about 0.2 eV per metal atom, which bears on the energy above the hull.", "A label such as Mn1 counts that element's sites, in the structure's order.", "Our list of phases has no other structure of this formula, so none was compared.", "Its gap is called direct or indirect in the zone of the magnetic cell, which is twice as large as the crystal's primitive cell and folds its bands.", "In our tests on oxides of divalent Mn or Ni, the gap in r²SCAN with a U was mostly too narrow, by up to 1.8 eV.", "r²SCAN+U can choose the wrong magnetic order, or give one to a crystal that really has none."], "caution": "Some of these results are doubtful; see the notes after them.", "structure": {"cell": {"a": 9.755, "b": 3.281, "c": 9.642}, "sites": [["Mn", "4c", 0.0922, 0.25, 0.1766], ["Mn", "4c", 0.1386, 0.25, 0.5743], ["B", "4c", 0.1797, 0.25, 0.869], ["O", "4c", 0.0404, 0.25, 0.8531], ["O", "4c", 0.2364, 0.25, 0.0012], ["O", "4c", 0.2635, 0.25, 0.7532], ["F", "4c", 0.0082, 0.25, 0.3907]], "relaxed_in": "r²SCAN+U (U = 1.7 eV on Mn)", "before_relaxation": {"source": "a guess, made by putting other elements into another crystal's structure, and relaxing or resizing it with learned potentials", "space_group": "Pnma", "cell": {"a": 9.7, "b": 3.281, "c": 9.61}, "sites": [["Mn", "4c", 0.0939, 0.25, 0.1784], ["Mn", "4c", 0.1387, 0.25, 0.5752], ["B", "4c", 0.1784, 0.25, 0.8689], ["O", "4c", 0.0386, 0.25, 0.8504], ["O", "4c", 0.2352, 0.25, 0.0018], ["O", "4c", 0.264, 0.25, 0.7532], ["F", "4c", 0.0071, 0.25, 0.3906]]}}, "values": {"formation_energy_eV_per_atom": -2.504, "energy_above_hull_meV_per_atom": 0, "band_gap_eV": 3.01, "gap_is_direct": true, "least_direct_gap_eV": 3.01, "density_g_per_cm3": 4.04, "volume_Å3_per_atom": 11.02, "magnetic_order": "antiferromagnetic", "kind_of_order_is_decided_in_this_method": true, "net_moment_μB_per_formula_unit": 0.0, "dimensions_of_bonding": 3, "is_polar": false, "nearest_neighbours_Å": {"B–O": 1.37, "Mn–O": 2.11, "Mn–F": 2.18}, "neighbours": {"Mn1": "5 O (2 at 2.11, 1 at 2.20 and 2 at 2.28 Å) and 1 F at 2.22 Å [MnO₅F octahedron, angles 82 to 107°]", "Mn2": "3 O (1 at 2.11 and 2 at 2.16 Å) and 3 F (1 at 2.18 and 2 at 2.20 Å) [MnO₃F₃ octahedron, angles 75 to 104°; 1 more O at 2.85 Å]", "B": "3 O (1 at 1.37, 1 at 1.38 and 1 at 1.39 Å)", "O1": "1 B at 1.37 Å and 2 Mn at 2.11 Å", "O2 and O3": "1 B at 1.38 to 1.39 Å and 3 Mn at 2.11 to 2.28 Å", "F": "4 Mn (1 at 2.18, 2 at 2.20 and 1 at 2.22 Å)"}, "shortest_distances_of_other_pairs_Å": {"Mn–Mn": 3.25}, "lowest_mixture_of_other_formulas": [{"formula": "Mn3(BO3)2", "space_group": "Pnnm", "share_of_atoms": 0.786, "formation_energy_eV_per_atom": -2.359}, {"formula": "MnF2", "space_group": "P4_2/mnm", "share_of_atoms": 0.214, "formation_energy_eV_per_atom": -2.953, "structure_is_from": "the Materials Project"}], "energy_above_that_mixture_meV_per_atom": -18}, "notes_on_the_results": {"notes": ["Through its 5 O and 1 F, Mn1 shares edges with 4 Mn, and corners with 3 Mn (Mn–F–Mn 112 to 123°) and 5 B. Through its 3 O and 3 F, Mn2 shares edges with 6 Mn, and corners with 3 Mn (Mn–F–Mn 112 to 123°) and 3 B. Through its 3 O, B shares corners with 8 Mn.", "The formation energy is relative to Mn's fitted energy, α-rhombohedral B, O₂'s fitted energy and F₂'s fitted energy.", "The relaxed crystal is itself among the listed phases, one built by analogy with a form of Mg₂BO₃F.", "In rougher runs, whose k-points may differ, another magnetic order lies only 2.6 meV per Mn above the one that is given, and has a gap in r²SCAN+U that is about 0.4 eV narrower.", "In its magnetic order, a distortion shifts atoms by up to 0.01 Å, which is averaged out in the structure that is given.", "Occupations of the d shells' natural orbitals, out of 1 for each spin, with U = 1.7 eV on Mn: Mn1, majority 1.00 × 3, 0.99 × 2 and minority 0.08, 0.07, 0.03 × 2, 0.02; Mn2, majority 1.00 × 3, 0.99 × 2 and minority 0.09, 0.07, 0.03, 0.02 × 2."]}, "run_times": {"relaxation_and_ground_state": ["The learned potential PET-OMat, first guess at the structure, which DFT may not use (28 atoms): 11 s on 4 vCPUs (AMD EPYC).", "r²SCAN+U single point, 48 runs (28 atoms, spin-polarised): from 12 s to 27 s (both of those: 20 k-points, light settings) on 4 vCPUs (AMD EPYC), summing to 18 min.", "r²SCAN+U single point, 13 runs (spin-polarised): from 7 s (56 atoms, 8 k-points, light settings) to 59 s (56 atoms, 72 k-points) on 16 vCPUs (AMD EPYC), summing to 4.1 min.", "r²SCAN+U relaxation, 4 runs (spin-polarised): from 19 s (28 atoms, 32 k-points, 6 steps) to 1.7 min (56 atoms, 72 k-points, 6 steps) on 16 vCPUs (AMD EPYC), summing to 4.7 min.", "r²SCAN+U single point with band energies, 2 runs (56 atoms, 72 k-points, spin-polarised): 24 s (bands at 5 k-points) and 1.9 min (bands at 68 k-points) on 16 vCPUs (AMD EPYC).", "Together these used 4.1 vCPU-hours."]}}